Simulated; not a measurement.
{"fragment": "Ta((CH3)3CNH2)N", "formula": "TaC4H11N2", "face": "ε-TaN(10-11)", "about": "Part of a network of reactions for the thermal atomic layer deposition of TaN on itself. The slab was cut from the crystal at rev-vdW-DF2's lattice (a = 5.210, c = 2.913 Å), and is 9.2 Å thick, with its lowest 58% of atoms held and N outermost. In rev-vdW-DF2 it had the lowest surface energy of 12 endings with the film's own formula, of 4 low-index faces that aren't polar, each in its smallest cell. In rev-vdW-DF2's tests of this slab with Cl, CO and an adatom, a finer k-mesh than the energies' moved an energy of adsorption by up to 0.02 eV (0.7%), a wider cell (where the site was the same) by 0.006 eV (0.3%), and more held layers by 0.03 eV (1.1%), where the percentages are of those energies' mean size. Vibrations are taken on a rigid slab, so by the reduced mass the stretch of a bond to one of its N, other than H's, can be a quarter or more too low. The film is taken to be this form of the crystal, though it may grow in another, or be amorphous.", "method": "Plane-wave PAW DFT. rev-vdW-DF2 made the structures and vibrations, from starts that learned potentials proposed, and r²SCAN+rVV10, optB88-vdW and RPBE are single points on those structures. optB88-vdW is close kin to rev-vdW-DF2, so their agreement shows little, and RPBE has no dispersion, so it binds large fragments too weakly. A star marks what is adsorbed. Each fragment is alone in its cell on a clean face, where a film that grows is crowded and rough. Energies are electronic, with no zero-point energy unless they say so. The slab is Ta48N48, with its lowest 56 atoms held, in a cell of 1.12 nm² by 27.5 Å, with a dipole correction. Its k-mesh is 2×2 shifted for structures and 3×3 shifted for energies, which are extrapolated from a Gaussian smearing of 0.2 eV. Each energy had a search for lower electronic states. rev-vdW-DF2's also tested for a magnet, and the other methods have spin only where it found one. Free molecules and solids were relaxed in rev-vdW-DF2 too, in cells and meshes of their own, and each method has one cutoff for them and the slab. Atoms count as bonded within 1.22 times the sum of their covalent radii plus 0.1 Å, and hollows of different stacking aren't told apart. Wavenumbers are with the slab held still, so by the reduced mass the stretch of a bond to one of its atoms is too low, by up to about half where that atom is much the lighter.", "search": "The learned potential PET-MAD relaxed 112 starts, which were made by docking it at random sites. It then tried 96 changes to the lowest. Another learned potential relaxed 144 more starts. DFT relaxed 5 of the proposed structures.", "known_errors": ["Against 9 binding energies of H, O and small molecules on Ru, Rh and Ir, derived from measurements, the mean absolute error was 0.33 eV (29% of the mean size) in rev-vdW-DF2, 0.49 (43%) in r²SCAN+rVV10, 0.33 (29%) in optB88-vdW and 0.29 (25%) in RPBE. In rev-vdW-DF2, all of them were too strong. RPBE's error is mostly that of NH₃ and two alkanes, which it binds too weakly or not at all. In rev-vdW-DF2, 7 differences between them of over 0.2 eV (0.61 on average) were 25% off, and 100% had the right sign. So rev-vdW-DF2 missed our pass mark (0.2 eV and 25%, with differences under 50% off and 85% right in sign). Trends between faces are barely tested. No measured case had a halogen, a precursor or a large ligand, or was on Mo or a compound.", "In all 26 whole reactions that were checked against tabulated enthalpies (of metal halides, carbonyls and RuO₄), all four methods put the way from the gaseous precursor to the film too far uphill, by a mean 1.6 to 1.9 eV a molecule (47% to 57% of the mean size). Their spread doesn't show this error, and how it's shared among the steps is unknown.", "A random 75 early fragments were searched again, about three times as hard and from another seed. In rev-vdW-DF2 that found a state over 0.1 eV lower (3% of a mean formation energy) in 6 of them, by at most 0.8 eV. The larger ones among them had had about 50 to 65 starts on PET-MAD, where later ones have 112."], "formation_energy_eV": {"reaction": "Ta(solid) + 4 CH4(g) + 2 NH3(g) → Ta((CH3)3CNH2)N* + 5.5 H2(g)", "rev-vdW-DF2": 0.4, "r²SCAN+rVV10": 0.57, "optB88-vdW": 0.12, "RPBE": 2.33, "range": "2.21 eV, 258% of their mean size (0.45 eV without RPBE)", "signs": "agree"}, "in_rev-vdW-DF2": {"bonded": "Ta to 1 N and 4 Ta; N to 2 Ta", "bonds_to_the_slab_Å": {"Ta1–N(s)": [2.18], "Ta1–Ta(s)": [2.67, 2.91, 3.13, 3.16], "N18–Ta(s)": [2.06, 2.23]}, "own_bonds_Å": {"C2–C6": 1.53, "C6–C7": 1.53, "C6–C11": 1.53, "Ta1–N15": 2.28, "C6–N15": 1.5, "Ta1–N18": 1.9}, "bader_charge_e": -0.36, "bader_charges_e": {"Ta1": 1.08, "C2": 0.02, "C6": 0.32, "C7": 0.0, "C11": 0.01, "N15": -1.07, "N18": -1.47}, "work_function_eV": {"clean": 4.28, "with_it": 3.25}, "d_band_centre_of_the_bonded_atoms_when_clean_eV": 0.9, "largest_move_of_a_slab_atom_Å": 0.24, "wavenumbers_cm-1": "27 41 53 89 104 115 128 171 218 232 281 288 321 329 362 403 436 513 520 574 724 738 887 909 915 934 989 1006 1098 1103 1193 1247 1294 1355 1361 1387 1426 1429 1430 1450 1456 1461 1542 2923 2926 2936 2992 2995 2997 3010 3015 3024 3141 3319", "poses_and_their_eV_above_it_on_the_structures_mesh": [["Ta to 1 N and 4 Ta; N to 2 Ta", 0.0], ["Ta to 2 N and 4 Ta; N to 1 Ta", 0.22]], "structure_Å": "Ta1 0.00 0.00 1.19; C2 1.72 0.25 4.74; H3 2.20 -0.73 4.87; H4 1.90 0.83 5.66; H5 0.63 0.09 4.64; C6 2.28 0.99 3.53; C7 1.59 2.34 3.35; H8 1.82 2.99 4.21; H9 0.50 2.23 3.29; H10 1.93 2.86 2.44; C11 3.80 1.17 3.64; H12 4.30 0.19 3.72; H13 4.20 1.69 2.76; H14 4.05 1.76 4.53; N15 1.97 0.15 2.32; H16 2.33 -0.81 2.47; H17 2.53 0.48 1.50; N18 -1.36 1.28 0.86; Ta(s) 0.91 0.16 -1.32; Ta(s) -2.53 0.20 -0.69; Ta(s) -0.48 -2.32 -0.50; Ta(s) -0.50 2.63 -0.44; N(s) 1.28 -1.40 0.12"}, "run_times": ["a search for a fragment's poses with the learned potential PET-MAD (114 atoms): 837 s on 16 vCPUs (AMD EPYC).", "relaxations with a learned potential, and not DFT (114 atoms): 56 s on one shared H100.", "rev-vdW-DF2 relaxation of a slab, 6 runs (96 to 114 atoms): 72 to 2,630 s each on 16 vCPUs (AMD EPYC, Intel Xeon).", "rev-vdW-DF2 single point on a slab, with a search for lower electronic states, 3 runs (96 to 114 atoms): 88 to 840 s each on 16 vCPUs (AMD EPYC, Intel Xeon).", "r²SCAN+rVV10 single point on a slab, with a search for lower electronic states, 2 runs (96 to 114 atoms): 280 to 406 s each on 16 vCPUs (AMD EPYC, Intel Xeon).", "optB88-vdW single point on a slab, with a search for lower electronic states, 2 runs (96 to 114 atoms): 127 to 213 s each on 16 vCPUs (Intel Xeon).", "RPBE single point on a slab, with a search for lower electronic states, 2 runs (96 to 114 atoms): 103 to 369 s each on 16 vCPUs (Intel Xeon).", "rev-vdW-DF2 force constants of an adsorbate by finite differences in the DFT code, 3 runs (114 atoms): 1,324 to 2,200 s each on 16 vCPUs (AMD EPYC, Intel Xeon)."]}